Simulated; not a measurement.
{"material": "amorphous SiO₂/largely crystalline HfO₂ with an oxide layer of 75% Pa and 25% Nb", "family": "dipole layers between amorphous silica and largely crystalline hafnia", "design": {"dopant": "Nb", "codopant": "Pa", "share": 75}, "added_cations_1e14_per_cm2": {"Nb": 1.81, "Pa": 5.44}, "method": "Learned potentials made this structure. NEP89 quenched the two films, and PET-MAD relaxed them, and then, with every mass set to 25 u, melted the middle of the stack at 5000 K, held it at 3200 K for 4.5 ps, cooled it to 1400 K in 9 ps and then to 100 K, and relaxed it. r²SCAN at 500 eV (PAW, Γ point, dipole correction) then relaxed it for up to 12 steps, towards 0.12 eV/Å. Atoms tagged 0 stayed where the potentials put them, and those tagged 2 moved as one body. The undoped stacks' and crystalline oxides' values were calculated beforehand in the DFT code, with the same PAW files. A threshold shift is the vacuum step of a blank, which is the same stack with a layer of HfO₂, less this stack's.", "check_against_measurements": "This method missed its check: for six elements, differences between mean shifts were 0.32 V off, where 0.25 was allowed and predicting no change gives 0.44. That supports a large change's direction, and not its size. The other quantities are unchecked. No measured shift was compared for Nb. No measured shift was compared for Pa.", "limits": "There is no silicon channel, gate metal or fixed charge, and the layer was put at the interface by hand. The potentials have no explicit long-range electrostatics. PET-MAD's energies favour large dipoles more than r²SCAN's do, so it probably exaggerates differences between layers. The slab's free faces can set its gap. The melt's height is fixed by an assumed volume for each oxide, which the added thickness mostly repeats.", "note": "This is one small glass. Its step scatters from glass to glass by 0.6 to 1.2 V, depending on the layer, so only the mean of many is a prediction. A state's shares are as the DFT code divides it among the atoms, and another division would give other shares.", "zero_of_the_shifts": "The blank only adds HfO₂ to HfO₂, which should shift nothing, yet its vacuum step lies 0.26 ± 0.05 V from that of the stack with no layer, for an unknown cause. So the zero of these shifts is unsure by about that much, and those from the blank were mostly more negative than the measured ones. This layer's mean shift is negative from the blank and positive from the stack with no layer, so the calculation doesn't show which way it moves a threshold.", "threshold_shift_of_all_cells_V": {"mean": -0.155, "standard_error": 0.06, "cells": 128, "mean_from_the_stack_with_no_layer": 0.11}, "r2SCAN": {"vacuum_step_hafnia_less_silica_eV": -1.462, "slab_gap_eV": 2.793, "highest_filled_state_shares": {"Si": 0.0, "O": 0.94, "Hf": 0.04, "Pa": 0.02, "Nb": 0.0}, "lowest_empty_state_shares": {"Si": 0.0, "O": 0.1, "Hf": 0.0, "Pa": 0.89, "Nb": 0.0}, "threshold_shift_V": 0.214, "largest_force_left_eV_per_angstrom": 0.266, "dopants": {"Nb": {"effective_coordination_number": 4.89, "oxygen_bond_angstrom": 1.934, "share_of_its_oxygens_on_Si": 0.36, "share_of_its_oxygens_on_Hf": 0.36}, "Pa": {"effective_coordination_number": 5.74, "oxygen_bond_angstrom": 2.214, "share_of_its_oxygens_on_Si": 0.26, "share_of_its_oxygens_on_Hf": 0.56}}, "Si_O_Si_bridges": 41, "oxygens_on_one_Si": 14, "O_O_bonds": 0}, "structure_from_the_learned_potentials": {"cell_angstrom": [10.5, 10.5, 30.0], "elements": "Si O O O O O O Si O Si O O Si O Si Si O O O O O O O Si O Si Si Si O Si O O Si O Si O O O Si Si O O O O O O Si Si O O O O O O Si Si O O O O O Si Si O O O O Si O Si O Si Hf O O Hf O O Hf Hf Hf O O Hf O O Hf O O O O O O Hf Hf O O Hf O O O O O O O O Hf O O Hf O O Hf Hf O O Hf O O O O O O Hf O Hf O O O Hf O O O Hf Hf Hf Hf O O O O O Hf Hf O Pa O O O O Pa O O O O Pa O O Nb O O O O O O O Pa Pa O O Pa Nb", "tags": "1110101010101110100110010101011000111110100101100001110011010011010000012111122211122211212122121112111211122212212212112221211112122121212122221111111111111111111111111111", "positions_angstrom": [[8.354, 3.145, 11.731], [2.135, 8.36, 11.942], [10.47, 6.715, 12.956], [4.388, 4.452, 6.218], [3.285, 5.178, 16.16], [7.135, 4.186, 6.151], [1.866, 2.701, 12.14], [8.097, 5.47, 6.527], [7.615, 1.926, 12.485], [2.338, 1.19, 5.963], [5.948, 1.161, 9.967], [5.652, 2.505, 7.596], [5.715, 7.427, 9.784], [6.534, 6.098, 10.277], [9.759, 5.646, 11.964], [0.326, 8.301, 8.588], [4.998, 1.27, 15.115], [5.387, 7.601, 8.196], [7.51, 8.94, 7.129], [3.705, 10.038, 10.482], [2.647, 2.374, 16.402], [2.685, 3.723, 7.931], [7.8, 0.941, 7.72], [0.694, 3.145, 11.128], [9.202, 10.196, 5.574], [4.394, 1.0, 10.532], [0.176, 9.542, 5.905], [10.186, 5.066, 16.541], [9.549, 5.746, 5.826], [3.126, 2.2, 13.016], [8.904, 6.57, 10.928], [5.148, 8.707, 5.934], [6.307, 1.23, 8.368], [0.181, 9.492, 7.52], [2.945, 8.598, 10.544], [8.723, 4.526, 12.561], [9.561, 8.526, 9.548], [4.239, 7.575, 10.466], [7.316, 4.998, 9.333], [5.132, 10.328, 6.19], [0.42, 4.755, 11.21], [1.743, 5.409, 5.99], [5.978, 4.854, 8.432], [3.779, 3.421, 13.864], [0.517, 6.892, 7.798], [3.52, 1.958, 9.588], [3.448, 1.198, 15.573], [0.481, 6.482, 6.224], [0.49, 7.967, 5.438], [2.345, 2.781, 5.505], [3.814, 0.568, 5.645], [6.931, 8.477, 10.149], [1.768, 8.47, 9.406], [9.806, 2.397, 11.493], [2.765, 4.144, 6.36], [6.256, 7.944, 6.866], [7.765, 3.732, 10.276], [3.535, 10.457, 16.628], [8.501, 5.274, 8.102], [4.257, 1.55, 12.049], [6.557, 0.323, 5.528], [7.849, 10.387, 6.458], [7.283, 6.011, 17.118], [8.574, 9.016, 11.998], [1.267, 0.123, 5.333], [1.018, 2.659, 9.624], [5.297, 0.058, 7.816], [2.272, 2.344, 8.676], [1.971, 1.234, 7.546], [5.749, 4.013, 7.042], [7.004, 6.656, 6.247], [8.449, 8.13, 10.659], [9.968, 2.235, 24.232], [1.912, 7.492, 20.966], [7.154, 4.171, 20.908], [0.662, 5.848, 20.541], [8.499, 4.852, 16.984], [3.57, 3.984, 24.658], [2.128, 7.483, 23.136], [4.719, 5.732, 24.224], [0.645, 2.126, 20.544], [0.519, 0.038, 16.604], [1.498, 1.94, 18.716], [9.966, 5.735, 24.24], [5.968, 5.733, 22.64], [6.01, 0.482, 24.606], [8.142, 0.59, 18.957], [6.096, 5.922, 16.094], [8.819, 7.486, 24.667], [7.115, 7.398, 21.014], [8.822, 0.491, 24.666], [8.461, 10.091, 17.151], [8.82, 3.983, 24.662], [4.717, 9.23, 24.23], [0.542, 9.193, 20.453], [0.718, 9.228, 22.655], [9.075, 1.605, 14.949], [8.306, 3.9, 19.146], [9.864, 0.382, 20.046], [0.761, 3.986, 24.605], [4.596, 3.991, 20.972], [6.246, 0.699, 17.411], [7.311, 9.182, 19.198], [3.246, 9.231, 22.842], [4.643, 7.482, 20.63], [0.631, 4.186, 17.606], [3.293, 7.472, 19.135], [8.498, 2.236, 22.843], [0.762, 0.485, 24.605], [7.384, 7.485, 23.133], [9.493, 5.61, 19.428], [3.57, 7.483, 24.657], [9.969, 9.234, 24.242], [5.638, 5.62, 20.546], [8.497, 9.237, 22.856], [3.242, 5.733, 22.841], [3.462, 7.19, 15.365], [0.725, 2.234, 22.649], [9.49, 3.086, 20.385], [7.092, 0.507, 20.953], [0.716, 5.738, 22.653], [3.249, 2.232, 22.848], [6.011, 3.99, 24.605], [5.566, 2.306, 20.59], [3.571, 0.481, 24.661], [5.826, 9.277, 20.558], [6.547, 3.689, 14.379], [1.815, 0.426, 20.996], [9.653, 8.902, 14.62], [7.384, 0.486, 23.138], [4.138, 2.413, 18.9], [8.496, 5.736, 22.852], [6.01, 7.479, 24.601], [8.478, 7.419, 19.49], [7.381, 3.986, 23.133], [9.804, 8.715, 16.664], [4.717, 2.233, 24.237], [3.778, 7.659, 17.207], [5.971, 2.239, 22.654], [6.943, 2.351, 19.117], [0.76, 7.485, 24.614], [5.971, 9.229, 22.648], [2.132, 3.983, 23.132], [2.134, 0.482, 23.134], [7.947, 7.5, 17.187], [2.934, 4.17, 18.045], [1.59, 3.991, 20.869], [1.87, 8.213, 14.731], [10.438, 6.63, 16.41], [6.98, 5.764, 18.765], [5.856, 9.401, 16.525], [7.084, 10.392, 14.822], [10.332, 3.938, 15.371], [2.051, 9.177, 19.015], [10.056, 8.502, 18.703], [3.208, 0.477, 18.841], [8.994, 2.238, 17.76], [4.468, 6.08, 14.022], [4.935, 4.532, 14.924], [2.589, 1.133, 14.167], [4.544, 0.504, 20.647], [4.716, 9.302, 18.785], [0.327, 10.247, 12.841], [5.392, 3.43, 16.615], [1.853, 6.014, 18.893], [9.852, 7.579, 20.983], [8.724, 0.142, 13.4], [0.251, 2.023, 16.38], [4.957, 8.532, 15.02], [4.315, 5.549, 18.882], [6.862, 2.142, 15.793], [0.735, 8.468, 13.294]]}, "structure_after_r2SCAN": {"cell_angstrom": [10.5, 10.5, 30.0], "elements": "Si O O O O O O Si O Si O O Si O Si Si O O O O O O O Si O Si Si Si O Si O O Si O Si O O O Si Si O O O O O O Si Si O O O O O O Si Si O O O O O Si Si O O O O Si O Si O Si Hf O O Hf O O Hf Hf Hf O O Hf O O Hf O O O O O O Hf Hf O O Hf O O O O O O O O Hf O O Hf O O Hf Hf O O Hf O O O O O O Hf O Hf O O O Hf O O O Hf Hf Hf Hf O O O O O Hf Hf O Pa O O O O Pa O O O O Pa O O Nb O O O O O O O Pa Pa O O Pa Nb", "tags": "1110101010101110100110010101011000111110100101100001110011010011010000012111122211122211212122121112111211122212212212112221211112122121212122221111111111111111111111111111", "positions_angstrom": [[8.473, 3.391, 11.779], [2.291, 8.376, 11.949], [10.669, 6.894, 12.967], [4.388, 4.452, 6.218], [3.609, 5.72, 15.995], [7.135, 4.186, 6.151], [2.042, 3.116, 12.068], [8.097, 5.47, 6.527], [7.724, 2.192, 12.552], [2.338, 1.19, 5.963], [5.986, 1.189, 9.962], [5.652, 2.505, 7.596], [5.746, 7.482, 9.774], [6.601, 6.169, 10.236], [9.867, 5.887, 11.98], [0.326, 8.301, 8.588], [5.298, 1.722, 14.982], [5.387, 7.601, 8.196], [7.51, 8.94, 7.129], [3.746, 10.095, 10.512], [2.986, 2.904, 16.312], [2.685, 3.723, 7.931], [7.8, 0.941, 7.72], [0.788, 3.39, 11.09], [9.202, 10.196, 5.574], [4.431, 1.059, 10.521], [0.176, 9.542, 5.905], [10.507, 5.597, 16.291], [9.549, 5.746, 5.826], [3.336, 2.611, 12.9], [8.878, 6.863, 11.154], [5.148, 8.707, 5.934], [6.307, 1.23, 8.368], [0.181, 9.492, 7.52], [2.998, 8.645, 10.512], [8.876, 4.749, 12.597], [9.554, 8.569, 9.525], [4.272, 7.612, 10.436], [7.326, 5.04, 9.31], [5.132, 10.328, 6.19], [0.426, 4.994, 11.07], [1.743, 5.409, 5.99], [5.978, 4.854, 8.432], [4.084, 3.839, 13.656], [0.517, 6.892, 7.798], [3.537, 1.964, 9.553], [3.744, 1.723, 15.46], [0.481, 6.482, 6.224], [0.49, 7.967, 5.438], [2.345, 2.781, 5.505], [3.814, 0.568, 5.645], [6.912, 8.576, 10.133], [1.774, 8.5, 9.417], [9.935, 2.617, 11.586], [2.765, 4.144, 6.36], [6.256, 7.944, 6.866], [7.857, 3.868, 10.318], [3.899, 10.984, 16.521], [8.501, 5.274, 8.102], [4.35, 1.746, 11.98], [6.557, 0.323, 5.528], [7.849, 10.387, 6.458], [7.598, 6.693, 16.816], [8.532, 9.426, 11.867], [1.267, 0.123, 5.333], [1.038, 2.725, 9.638], [5.297, 0.058, 7.816], [2.272, 2.344, 8.676], [1.971, 1.234, 7.546], [5.749, 4.013, 7.042], [7.004, 6.656, 6.247], [8.436, 8.348, 10.671], [10.294, 2.842, 23.971], [2.266, 8.072, 20.713], [7.47, 4.762, 20.633], [0.962, 6.467, 20.263], [8.826, 5.548, 16.742], [3.896, 4.591, 24.398], [2.453, 8.09, 22.876], [5.044, 6.34, 23.964], [0.846, 2.655, 20.29], [1.186, 0.504, 16.19], [1.651, 2.423, 18.464], [10.292, 6.342, 23.98], [6.294, 6.34, 22.379], [6.336, 1.089, 24.345], [8.488, 1.307, 18.79], [6.425, 6.485, 15.784], [9.144, 8.093, 24.406], [7.442, 8.005, 20.745], [9.147, 1.098, 24.406], [9.383, 10.928, 17.147], [9.145, 4.59, 24.401], [5.042, 9.837, 23.97], [0.882, 9.711, 20.218], [1.043, 9.835, 22.394], [9.576, 1.959, 14.682], [8.482, 4.505, 18.767], [10.19, 0.808, 19.894], [1.087, 4.593, 24.344], [4.886, 4.635, 20.797], [6.721, 1.124, 17.196], [7.755, 9.832, 18.984], [3.571, 9.838, 22.582], [4.981, 8.081, 20.389], [0.909, 4.729, 17.416], [3.675, 8.053, 18.878], [8.823, 2.843, 22.582], [1.087, 1.092, 24.344], [7.709, 8.092, 22.873], [9.734, 6.087, 19.317], [3.895, 8.09, 24.397], [10.294, 9.841, 23.981], [5.948, 6.22, 20.302], [8.822, 9.844, 22.595], [3.568, 6.34, 22.581], [3.804, 7.666, 15.109], [1.05, 2.841, 22.389], [9.563, 3.213, 19.767], [7.408, 1.161, 20.708], [1.042, 6.345, 22.392], [3.574, 2.839, 22.588], [6.336, 4.597, 24.345], [5.829, 2.942, 20.364], [3.896, 1.088, 24.401], [6.211, 9.882, 20.286], [6.825, 4.142, 14.148], [2.162, 1.043, 20.706], [9.866, 9.279, 14.486], [7.71, 1.093, 22.878], [4.281, 3.045, 18.793], [8.821, 6.343, 22.591], [6.335, 8.086, 24.34], [8.792, 7.995, 19.221], [7.707, 4.593, 22.872], [10.414, 9.37, 16.487], [5.042, 2.84, 23.977], [4.324, 8.227, 16.928], [6.296, 2.846, 22.394], [7.078, 3.008, 18.813], [1.086, 8.092, 24.354], [6.297, 9.836, 22.387], [2.458, 4.59, 22.872], [2.459, 1.089, 22.874], [8.196, 8.202, 16.922], [3.149, 4.754, 17.849], [1.74, 4.553, 20.515], [2.081, 8.622, 14.727], [10.81, 7.15, 16.173], [7.262, 6.409, 18.464], [5.982, 9.896, 16.297], [7.464, 10.875, 14.792], [10.638, 4.389, 15.192], [2.403, 9.746, 18.757], [10.501, 8.87, 18.461], [3.472, 1.072, 18.705], [8.992, 2.966, 17.239], [4.732, 6.518, 13.77], [5.262, 4.987, 14.702], [2.812, 1.621, 14.116], [4.874, 1.094, 20.404], [5.041, 9.88, 18.582], [0.516, 10.329, 12.544], [5.748, 3.913, 16.361], [2.166, 6.631, 18.616], [10.156, 8.155, 20.752], [9.014, 0.464, 13.231], [0.478, 2.437, 16.245], [5.147, 9.131, 14.686], [4.597, 6.115, 18.659], [7.206, 2.583, 15.586], [0.929, 8.653, 13.262]]}, "run_times": ["melt and quench of 2 cells with the learned potential PET-MAD, 64 runs (172 atoms): 2,257 to 5,533 s each on 4 vCPUs (AMD EPYC, Intel Xeon).", "r²SCAN relaxation, 128 runs (172 atoms): 308 to 2,374 s each on 16 vCPUs (AMD EPYC, Intel Xeon).", "HSE06 single point, 4 runs (172 atoms): 555 to 691 s each on 16 vCPUs (AMD EPYC)."]}